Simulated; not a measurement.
{"property": "capture of carriers at a defect's level", "host": "α-quartz SiO₂", "formula": "SiO2", "space_group": "P3_221", "defect": "C on a site of O next to Ga on a site of Si", "symbol": "C_O–Ga_Si", "level": "(+1/0)", "method": "Every value is calculated by DFT, and not measured, in our plane-wave PAW DFT code. Each is under its method's name: the screened hybrid HSE06; DD-r²SCAN, which is r²SCAN with a share of 1/ε∞ = 0.417 of unscreened exact exchange; the middle-range hybrid HISS; or plain r²SCAN, whose gap is too narrow. The cell has 144 sites, on r²SCAN's lattice, with one mean-value k-point and smooth cutoffs centred on 510 eV (HSE06 and HISS) and 540 eV (DD-r²SCAN and r²SCAN). Each charge's start came from a search of many sites, shapes and spins in r²SCAN and HSE06, on an earlier build. HSE06 relaxed those starts. To find two states that a downhill path joins, one charge's structure is then given the other charge and relaxed. Each method relaxed both states at those spins, and followed each along the line through the minima, with closed shells kept unpolarised. Lower electronic states were searched for at both minima's structures, and not at the other points. The points take a looser SCF tolerance than the default, which moved a test's energy by under 0.2 meV. Where the carrier leaves its orbital on the defect, the difference of the two curves is extended as a straight line. Levels have Kumagai and Oba's correction (Phys. Rev. B 89, 195205), and count from that method's own band edges. The ions beyond the cell are added, as a second vibration that a point charge displaces, to the relaxation energies, Huang–Rhys factors, light, barriers and cross-sections. Cross-sections follow Alkauskas, Yan and Van de Walle (Phys. Rev. B 90, 075202), on each method's anharmonic curves. All take HSE06's electron–phonon coupling with the bands within 26 meV of the edge, uncorrected for the cell's charge, and a point charge's Sommerfeld factor at HSE06's harmonic mean mass. That analysis is by our own code. There is no spin–orbit coupling, dispersion term, vibrational entropy or narrowing of the gap by vibrations.", "lab_check": {"result": "This kind missed most of the marks that were set before it was compared with measurements. Only its levels passed. The figures are HSE06's, mostly for Si, Ge and GaN, and no gate oxide or silicon nitride was checked.", "levels": "Passed in HSE06 and DD-r²SCAN, and missed in the other two. 55 of 57 were found, and missed by 0.13 eV on average (10% of the gap), and by up to 0.67. DD-r²SCAN's missed by 0.13, HISS's by 0.18 and r²SCAN's by 0.28. Differences within a host missed by 0.14 eV, which is 90% of their mean size, though those over 0.2 eV had the right sign in 93% of pairs. The only three in oxides (Ga₂O₃ and ZnO) were all about 0.4 eV too shallow (34 to 71% of their depth). HSE06's gaps of GaN and AlN are 8% too narrow, and the other hybrids' 5 to 16% too wide. Oxides' gaps may be further off.", "relaxation_energies": "Missed. 20 were too large by 0.17 eV on average (53% of the measured mean), as an offset and not a factor, and the other hybrids' were larger still. In GaN about 0.07 eV of that comes from how the measured ones are defined. Changes within a host were good to 28%, and those over 0.1 eV had the right sign in 96% of pairs. Ten phonon energies were 37% too low, largely as they leave out the ions beyond the cell.", "light": "Missed. All 16 energies were too low, by 0.45 eV on average (17%; DD-r²SCAN's missed by 12% and HISS's by 11%) and by up to 1.3 in ZnO, though changes over 0.2 eV within a host all had the right sign. Ten widths in GaN were within 11% on average, but their order was unreliable.", "cross_sections": "Missed badly. 30 of 44 got a value. The 16 that release under three times their relaxation energy were off by a median factor of 10, and by up to 10⁵. The other 14 were off by a median factor of about 6,000, and by up to 10¹⁰ or more, nearly all too low, as were all 7 at attractive centres.", "barriers": "Missed. The cross-sections' own had a value for only 11, which missed by 0.02 eV on average, or as much as their size. Of the 16 classical barriers on the curves, 8 were under 0.1 eV, and the rest were 0.12 to 2.3 eV. So a high barrier or a small cross-section here doesn't show that the real capture is slow."}, "known_error": "A random sample, of 69 levels of 25 defects, was repeated in HSE06 in a cell about twice as large, at one k-point. In gaps over 2 eV the levels moved by 0.3% of the gap on average, the relaxation energies by 1.5% of their mean and the barriers by 5% of theirs. In narrower gaps those were 1.3%, 7% and 27%, the last mostly in a few cases. Cross-sections typically moved under twofold, but at worst by over 10⁵ (in Ge). By the later, fuller set of those repeats, about one in nine distances between the minima, and one in seven Huang–Rhys factors, moved by 10% or more. Searching 26 crossings in all coordinates changed their barriers by about 20% of their mean, and lowered 5 by over 0.1 eV. In a small cell, VASP's HSE06 repeated 172 sums of the two relaxation energies to 0.3% of their mean in the wider gaps, and to 0.5% in the narrower. In one more it ended in another electronic state, and was 55% higher. A barrier that rests on an extended curve is rough. Searching 61 defects again, with three times the random moves, found a lower state at 7 of their 183 stable charges (4%).", "definitions": "Q is the mass-weighted distance along the straight line from the higher charge's minimum (x = 0) to the lower's (x = 1). A charge's relaxation energy is its energy at the other's structure above its own minimum. Its phonon energy is from the cell's curvature along Q about that minimum, and its Huang–Rhys factor counts the phonons in its relaxation. A barrier on the curves is the least classical energy at which the two states meet, with the carrier at its band's edge. Tunnelling or a crossing off the line can make a real activation energy far lower, and a repulsive centre's field adds to it. Marcus's is (released − λ)²/4λ, for the mean relaxation energy λ, where the two are within twofold. A capture is inverted if it releases more than the final charge's relaxation energy. Light's energies are vertical ones, between the level and that band's edge. They're given where they lie in the gap and both charges keep the carrier on the defect, and don't show that it glows. A width is at half height, for a Gaussian. It takes one vibration along the line for all those in the cell, and so is narrower than they would give wherever soft and stiff ones both take part. A cross-section is for direct capture by many phonons alone, into one final structure, and is the coefficient over √(3kT/m), with the density-of-states mass. It leaves out capture through excited or hydrogen-like states, other vibrations, Auger capture and light, so a real one can be far larger. The carrier is taken to be in its band, though many oxides trap holes by themselves. A host's atom between the sites, with an empty site beside it, has sometimes just swung aside by about 1 Å, with its bonds whole. A small v is a vacancy.", "notes_with_values_in_HSE06_unless_they_name_another_method": ["Some of these results are doubtful; see the notes after them."], "band_gap_eV": {"HSE06": 7.82, "DD-r²SCAN": 10.58, "HISS": 8.97, "r²SCAN": 6.61}, "level_above_valence_band_eV": {"HSE06": 4.92, "DD-r²SCAN": 6.48, "HISS": 5.54, "r²SCAN": 3.98}, "distance_between_the_minima_u½Å": {"HSE06": 3.03, "DD-r²SCAN": 2.93, "HISS": 2.64, "r²SCAN": 3.25}, "longest_move_of_an_atom_Å": {"HSE06": 0.28, "DD-r²SCAN": 0.24, "HISS": 0.21, "r²SCAN": 0.34}, "part_of_each_relaxation_energy_from_ions_beyond_the_cell_eV": 0.33, "states": [{"charge": 1, "net_spin_μB": 0, "structure_in_HSE06": "One C lies 0.89 Å from a 4-fold site of Si, with 2 O at 1.27 Å and 1 Ga at 1.96 Å. One Ga lies 0.95 Å from a 2-fold site of O, with 1 O at 1.77 Å, 1 C at 1.96 Å and 1 Si at 2.30 Å. Those two atoms are 1.97 Å apart.", "relaxation_energy_eV": {"HSE06": 1.84, "DD-r²SCAN": 1.95, "HISS": 1.86, "r²SCAN": 1.82}, "phonon_energy_meV": {"HSE06": 35, "DD-r²SCAN": 37, "HISS": 41, "r²SCAN": 33}, "Huang_Rhys_factor": {"HSE06": 45.0, "DD-r²SCAN": 46.0, "HISS": 40.0, "r²SCAN": 47.0}}, {"charge": 0, "net_spin_μB": 1, "structure_in_HSE06": "One C lies 0.99 Å from a 4-fold site of Si, with 2 O at 1.36 to 1.38 Å and 1 Ga at 1.91 Å. One Ga lies 0.90 Å from a 2-fold site of O, with 1 O at 1.79 Å, 1 C at 1.91 Å and 1 Si at 2.30 Å. Those two atoms are 1.91 Å apart.", "relaxation_energy_eV": {"HSE06": 1.54, "DD-r²SCAN": 1.64, "HISS": 1.61, "r²SCAN": 1.5}, "phonon_energy_meV": {"HSE06": 40, "DD-r²SCAN": 42, "HISS": 45, "r²SCAN": 38}, "Huang_Rhys_factor": {"HSE06": 33.0, "DD-r²SCAN": 34.0, "HISS": 31.0, "r²SCAN": 33.0}}], "electron_capture": {"reaction": "C_O–Ga_Si(+1) + e⁻ → C_O–Ga_Si(0)", "centre": "attractive", "energy_released_eV": {"HSE06": 2.91, "DD-r²SCAN": 4.1, "HISS": 3.43, "r²SCAN": 2.63}, "barrier_on_the_curves_eV": {"HSE06": "not found, as the level stops moving", "DD-r²SCAN": "not found, as the level stops moving", "HISS": "not found, as the level stops moving", "r²SCAN": "not found, as the level stops moving"}, "Marcus's_barrier_eV": {"HSE06": 0.22, "DD-r²SCAN": 0.74, "HISS": 0.41, "r²SCAN": 0.14}, "emitted_light_eV": {"HSE06": 1.37, "DD-r²SCAN": 2.46, "HISS": 1.82, "r²SCAN": 1.13}, "its_width_at_0_K_eV": {"HSE06": 0.57, "DD-r²SCAN": 0.6, "HISS": 0.62, "r²SCAN": 0.54}, "absorbed_light_that_frees_the_carrier_eV": {"HSE06": 4.75, "DD-r²SCAN": 6.05, "HISS": 5.29, "r²SCAN": 4.45}, "no_cross_section": "The curves give none."}, "hole_capture": {"reaction": "C_O–Ga_Si(0) + h⁺ → C_O–Ga_Si(+1)", "centre": "neutral", "energy_released_eV": {"HSE06": 4.92, "DD-r²SCAN": 6.48, "HISS": 5.54, "r²SCAN": 3.98}, "barrier_on_the_curves_eV": {"DD-r²SCAN": "over 2.5"}, "Marcus's_barrier_eV": {"HSE06": 1.53, "DD-r²SCAN": "over 2.5", "HISS": 2.09, "r²SCAN": 0.81}, "emitted_light_eV": {"HSE06": 3.07, "DD-r²SCAN": 4.53, "HISS": 3.68, "r²SCAN": 2.16}, "its_width_at_0_K_eV": {"HSE06": 0.74, "DD-r²SCAN": 0.77, "HISS": 0.78, "r²SCAN": 0.71}, "absorbed_light_that_frees_the_carrier_eV": {"HSE06": 6.46, "DD-r²SCAN": 8.12, "HISS": 7.15, "r²SCAN": 5.48}, "direct_multiphonon_cross_section_at_300_K_cm²": {"HSE06": "under 1e-24", "DD-r²SCAN": "under 1e-24", "HISS": "under 1e-24", "r²SCAN": 4.5e-21}, "in_HSE06": {"coupling_eV_per_u½Å": 0.021, "coupling_taken_at": "C_O–Ga_Si(+1)", "Sommerfeld_factor_at_300_K": 1.0}}, "agreement_between_methods": {"the_level_lies": {"in the gap's upper half": "HSE06, DD-r²SCAN, HISS and r²SCAN"}, "the_electron's_capture_is": {"inverted": "HSE06, DD-r²SCAN, HISS and r²SCAN"}, "the_hole's_capture_is": {"inverted": "HSE06, DD-r²SCAN, HISS and r²SCAN"}, "range_of_λ_among_the_hybrids_as_percent_of_its_mean": 6}, "atoms_in_HSE06": {"orbital_that_takes_the_carrier": "By Löwdin's projections at x = 0.5 and one k-point, which can make like atoms differ, it has 61% on C1 (mostly p), 13% on O2 (mostly p) and 13% on O1 (mostly p), and 0% on the half of the atoms that is furthest from the defect.", "bonds_and_near_distances_that_change_most_Å_from_+1_to_0": ["O2–C1 1.274 → 1.380", "O1–C1 1.268 → 1.357", "Si2–O1 1.690 → 1.610", "Si1–O2 1.717 → 1.639", "C1–Ga1 1.965 → 1.905", "O3–Ga1 1.768 → 1.790"], "columns": "atom | place at x = 0, in Å from the defect's middle | move to x = 1, in Å | moments at x = 0 and 1, in μB", "nearest_atoms": ["C1 | 0.21 -0.17 0.94 | 0.03 0.15 0.07 | 0.00 0.58", "Ga1 | -0.21 0.17 -0.94 | 0.02 0.03 0.11 | 0.00 0.06", "O1 | 1.47 -0.11 1.13 | 0.10 -0.23 -0.13 | 0.00 0.12", "O2 | -0.55 -0.73 1.79 | -0.02 -0.20 -0.14 | 0.00 0.13", "O3 | 0.27 -1.48 -1.32 | -0.02 0.07 -0.15 | 0.00 0.02", "Si1 | -2.24 -0.55 2.04 | 0.10 -0.05 -0.04 | 0.00 0.02", "Si2 | 2.73 -0.74 2.07 | 0.00 -0.02 -0.04 | 0.00 0.02"]}, "curves_in_HSE06": {"columns": "x | Q in u½Å | the cell's energy in eV above its own minimum, of C_O–Ga_Si(+1) | of C_O–Ga_Si(0). Brackets mark a point that the curve leaves out, as one charge's electrons are changing their state there or before it, and a dash one that wasn't obtained.", "points": ["-1.31 | -3.96 | 2.628 | (4.151)", "-0.99 | -3.00 | 1.429 | 3.106", "-0.66 | -2.01 | 0.613 | 2.320", "-0.32 | -0.95 | 0.135 | 1.702", "0.00 | 0.00 | 0.000 | 1.209", "0.25 | 0.76 | 0.087 | 0.786", "0.50 | 1.51 | 0.357 | 0.391", "0.75 | 2.27 | 0.828 | 0.106", "1.00 | 3.03 | 1.512 | 0.000", "1.29 | 3.91 | 2.572 | 0.159", "1.57 | 4.74 | 3.786 | 0.601", "1.86 | 5.64 | 5.289 | 1.386", "2.19 | 6.64 | (7.092) | 2.571"]}, "host_crystal": {"primitive_cell_Å": ["4.9192 0.0000 0.0000", "-2.4596 4.2602 0.0000", "0.0000 0.0000 5.4160"], "supercell_matrix": [[-2, 1, 0], [-2, -3, 0], [2, 1, 2]], "nearest_image_Å": 13, "means_over_directions_in_r²SCAN": {"optical_permittivity": 2.4, "static_permittivity": 4.5, "mean_longitudinal_optical_phonon_meV": 124}, "masses_of_one_band_and_valley_in_HSE06": {"electron": {"density_of_states": 0.49, "harmonic_mean": 0.49}, "hole": {"density_of_states": 4.2, "harmonic_mean": 3.0}}}, "notes_on_the_results": {"notes_with_values_in_HSE06_unless_they_name_another_method": ["This C_O–Ga_Si(0) lies 0.94 eV above the lowest that was found at that charge, and so is metastable. The level between the two charges' lowest states is at 3.98 eV from the valence band's edge.", "In HSE06, DD-r²SCAN, HISS and r²SCAN the level stops moving along the line before it reaches the conduction band. An excited state, which an extended curve may follow, or other motions could still take it there, so this doesn't show that electrons are captured slowly.", "A level that involves a strongly relaxed state can depend on the cell. "]}, "run_times": ["HSE06 relaxation and search for lower electronic states in our DFT code, 4 runs (144 atoms): 17 to 33 s each on one H100.", "HSE06 in our DFT code: both charges' relaxations, the points of both curves, and the searches for lower electronic states (144 atoms): 157 s on one H100.", "HSE06 relaxation of the perfect supercell, and band edges in the primitive cell, in our DFT code (144 atoms): 15 s on one H200.", "HSE06 electron–phonon couplings with the band edges in our DFT code (144 atoms): 122 s on one H100.", "DD-r²SCAN in our DFT code: both charges' relaxations, the points of both curves, and the searches for lower electronic states (144 atoms): 199 s on one H100.", "DD-r²SCAN relaxation of the perfect supercell, and band edges in the primitive cell, in our DFT code (144 atoms): 14 s on one H200.", "HISS in our DFT code: both charges' relaxations, the points of both curves, and the searches for lower electronic states (144 atoms): 173 s on one H100.", "HISS relaxation of the perfect supercell, and band edges in the primitive cell, in our DFT code (144 atoms): 24 s on one H200.", "r²SCAN in our DFT code: both charges' relaxations, the points of both curves, and the searches for lower electronic states (144 atoms): 502 s on 32 vCPUs (Intel Xeon 6975P-C).", "r²SCAN relaxation of the perfect supercell, and band edges in the primitive cell, in our DFT code (144 atoms): 10 s on 32 vCPUs (AMD EPYC)."]}